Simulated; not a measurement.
{"formula": "Ba4PdAs", "space_group": "P2/m", "property": "relaxed structure and formation energy", "method": {"name": "r²SCAN+rVV10", "program": "dft", "known_error": "On layered crystals in our tests, it missed measured formation enthalpies by 0.08 eV per atom and volumes by 1.9% on average. Its competing phases and elements may have used any of our builds. Put on one zero, their energies agreed within 0.13 meV per atom in nine of ten, but about one magnetic run in fifty ended in another state."}, "notes": ["A learned potential took the relaxation's first steps, and DFT finished it. No distortion of lower symmetry was looked for, except any that an order of spins or orbitals brings, so the crystal may be unstable against one.", "In our tests the cohesive energies of 22 transition metals missed by 0.4 eV per atom on average, and a compound carries its elements' errors in proportion.", "The states at the Fermi level are averaged over about 0.1 eV.", "A label such as Ba1 counts that element's sites, in the structure's order.", "The formation energy is relative to bcc Ba, fcc Pd (ferromagnetic in r²SCAN+rVV10, unlike the real metal; the moments lower that metal by about 10 meV per Pd atom) and grey As."], "values": {"formation_energy_eV_per_atom": -0.715, "cohesive_energy_eV_per_atom": 3.45, "band_gap_eV": 0.0, "states_at_fermi_level_per_eV_per_atom": 0.34, "unenhanced_sommerfeld_coefficient_mJ_per_K2_per_mol_of_atoms": 0.81, "density_g_per_cm3": 4.2, "volume_Å3_per_atom": 48.11, "magnetic_order": "antiferromagnetic", "kind_of_order_is_decided_in_this_method": false, "net_moment_μB_per_formula_unit": 0.0, "dimensions_of_bonding": 2, "is_polar": false, "nearest_neighbours_Å": {"Ba–Pd": 3.17, "Ba–As": 3.21}, "neighbours": {"Ba1": "1 Pd at 3.17 Å and 2 As at 3.23 Å", "Ba2": "1 As at 3.21 Å and 2 Pd at 3.21 Å", "Pd": "6 Ba (2 at 3.17 and 4 at 3.21 Å) [octahedron, angles 87 to 93°]", "As": "6 Ba (2 at 3.21 and 4 at 3.23 Å) [AsBa₆ octahedron, angles 86 to 94°]"}, "energy_above_hull_meV_per_atom": null}, "structure": {"cell": {"a": 8.123, "b": 4.661, "c": 8.112, "beta": 109.98}, "sites": [["Ba", "2m", 0.2281, 0, 0.7508], ["Ba", "2n", 0.2283, 0.5, 0.2457], ["Pd", "1a", 0, 0, 0], ["As", "1f", 0, 0.5, 0.5]], "relaxed_in": "r²SCAN+rVV10", "before_relaxation": {"source": "a calculated one from the Alexandria database", "space_group": "P2/m", "cell": {"a": 8.156, "b": 4.72, "c": 8.282, "beta": 109.11}, "sites": [["Ba", "2m", 0.2249, 0, 0.7457], ["Ba", "2n", 0.2253, 0.5, 0.2421], ["Pd", "1a", 0, 0, 0], ["As", "1f", 0, 0.5, 0.5]]}}, "notes_on_the_results": {"notes": ["The energy above the hull has no value, since the competing phases weren't searched for spins that no one atom holds, which could lower them too. Nor were the elements, so the formation energy may be too low. The crystal's state without spin lies at least 80 meV per atom above the hull, by our list of measured and predicted phases in the same method, and perhaps much more.", "The strongest bonds, judged by their lengths, form layers, and the shortest contact between those is Ba–Ba at 4.86 Å.", "The magnetic order is undecided, since the lowest states are too close to rank with confidence. The spin density's absolute value adds up to 1.19 μB per formula unit, and the moments within atomic spheres, without their signs, to 0.04. Before it's relaxed, this state lies 11.2 meV per atom below the one without spin. Another pattern of the spins is too close in energy to rank, so the pattern is in doubt, and with it the bands near the Fermi level. DFT often gives a metal weak moments that the real one lacks, so this one's may not be real.", "The lowest ferrimagnetic state lies 1.7 meV per atom above this one, with the full k-points and before either is relaxed."]}, "run_times": {"relaxation_and_ground_state": ["The learned potential PET-MAD, first guess at the structure, which DFT may not use (6 atoms): 16 s on 4 vCPUs (AMD EPYC).", "r²SCAN+rVV10 single point, 2 runs (6 atoms): 12 s (144 k-points, light settings) and 26 s (32 k-points, spin-polarised) on 4 vCPUs (AMD EPYC).", "r²SCAN+rVV10 single point (6 atoms, 144 k-points, spin-polarised, light settings): 16 s on 16 vCPUs (AMD EPYC).", "r²SCAN+rVV10 relaxation, 2 runs (6 atoms): 12 s (324 k-points, 4 steps) and 13 s (128 k-points, 6 steps) on 16 vCPUs (AMD EPYC).", "r²SCAN+rVV10 single point, 25 runs: from 8 s (6 atoms, 64 k-points, light settings) to 6.4 min (12 atoms, 168 k-points, spin-polarised) on 4 vCPUs (Intel Xeon), summing to 43 min.", "r²SCAN+rVV10 relaxation, 2 runs (12 atoms, spin-polarised): 66 s (72 k-points, 6 steps) and 87 s (168 k-points, 2 steps) on 16 vCPUs (Intel Xeon).", "r²SCAN+rVV10 single point with band energies (12 atoms, 168 k-points, bands at 126 k-points, spin-polarised): 1.9 min on 16 vCPUs (Intel Xeon).", "Together these used 4.3 vCPU-hours."]}}